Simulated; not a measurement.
{"formula": "KGdPo2", "space_group": "R-3m", "property": "electric field gradients and quadrupole couplings", "method": {"name": "r²SCAN+rVV10", "program": "dft", "known_error": "In our tests on 74 crystals, none a known magnet or with a U, 83 quadrupole couplings lay typically 10% from the measured ones, but small ones can be far off, and in four salts with nearly degenerate d orbitals Fe's Mössbauer splittings were mostly 1.6 to 3 times too large."}, "notes": ["The gradients are for atoms at rest. Vzz is the tensor's principal value of largest size. A coupling is the size of eQVzz/h, for the isotope's tabulated quadrupole moment Q (Stone, IAEA, INDC(NDS)-0833, 2021).", "Spin–orbit coupling is left out, which can move the gradients at and beside Gd and Po. In our tests it moved some heavy elements' by next to nothing, and Bi's in Bi₂Se₃ by over half.", "The gradient at Gd is less sure than the known error says: in our tests on three metals, Gd's was 0.4 to 1.6 times the measured one.", "We haven't compared a gradient at Po with measurement, so the known error doesn't cover it.", "The gradients are those of the magnetic state, whose order, uneven filling of the orbitals or slight distortion can give a site a gradient or an asymmetry that the structure's symmetry forbids. Where it makes a site's atoms differ, the largest is given. An NQR line leaves out the hyperfine field of that order, which would split it.", "The remaining notes are on the crystal's structure and ground state.", "Nearly all the compounds of Po from which the hull is built are copies of like elements' compounds, so a missing competing phase is likelier than usual.", "Without spin–orbit coupling, the gap in r²SCAN+rVV10 of a compound of Pb, Bi or Po can be far wider than the real one, as it is in PbTe and Bi₂Te₃.", "With spin–orbit coupling a gap in r²SCAN+rVV10 is usually too narrow, so it needn't be nearer the real one than the gap without.", "r²SCAN+rVV10 can choose the wrong magnetic order, or give one to a crystal that really has none."], "caution": "Some of these results are doubtful; see the notes after them.", "structure": {"cell": {"a": 4.596, "c": 24.858}, "sites": [["K", "3a", 0, 0, 0], ["Gd", "3b", 0, 0, 0.5], ["Po", "6c", 0, 0, 0.2386]], "relaxed_in": "r²SCAN+rVV10", "starting_structure": "a guess, made by putting other elements into another crystal's structure, with its cell estimated from like compounds, by learned potentials and a fit to DFT's volumes"}, "values": {"sites": {"K": {"Vzz_1e21_V_per_m2": -0.72, "asymmetry": 0.01, "Vzz_axis": "along c", "isotope": "39K", "quadrupole_coupling_size_MHz": 1.05, "highest_NQR_line_MHz": 0.523}, "Gd": {"Vzz_1e21_V_per_m2": -0.044, "asymmetry": 0.61, "isotope": "155Gd", "quadrupole_coupling_size_MHz": 1.35, "highest_NQR_line_MHz": 0.715}, "Po": {"Vzz_1e21_V_per_m2": 0.074, "asymmetry": 0.95}}}, "ground_state": {"method": "r²SCAN+rVV10", "program": "dft", "energy_above_hull_meV_per_atom": 0, "magnetic_order": "antiferromagnetic"}, "notes_on_the_results": {"notes": ["Where the asymmetry is near 1, Vzz's sign and axis say little."]}, "run_times": {"this_property": ["r²SCAN+rVV10 single point with electric field gradients (8 atoms, 128 k-points, spin-polarised): 25 s on 16 vCPUs (Intel Xeon)."]}}